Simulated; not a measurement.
{"formula": "Cr6Rh5Pt", "space_group": "Immm", "property": "electric field gradients and quadrupole couplings", "method": {"name": "r²SCAN", "program": "dft", "known_error": "These runs use the DFT code's usual PAW data, as the ground state did."}, "notes": ["The gradients are for atoms at rest. Vzz is the tensor's principal value of largest size. A coupling is the size of eQVzz/h, for the isotope's tabulated quadrupole moment Q (Stone, IAEA, INDC(NDS)-0833, 2021). A site's number counts its element's sites in the structure's order.", "Spin–orbit coupling is left out, which can move the gradients at and beside Pt. In our tests it moved some heavy elements' by next to nothing, and Bi's in Bi₂Se₃ by over half.", "We haven't compared a gradient at Pt with measurement, so the known error doesn't cover it.", "The gradients are those of the magnetic state, whose order, uneven filling of the orbitals or slight distortion can give a site a gradient or an asymmetry that the structure's symmetry forbids. Where it makes a site's atoms differ, the largest is given. An NQR line leaves out the hyperfine field of that order, which would split it.", "The remaining notes are on the crystal's structure and ground state.", "r²SCAN can give a metal moments that are too large, or that the real one lacks, and can choose the wrong order.", "r²SCAN's large moments on Cr made several metals' volumes over 5% too large in our tests."], "caution": "Some of these results are doubtful; see the notes after them.", "structure": {"cell": {"a": 3.852, "b": 7.393, "c": 11.566}, "sites": [["Cr", "4g", 0, 0.2467, 0], ["Cr", "8l", 0, 0.2519, 0.3326], ["Rh", "2b", 0, 0.5, 0.5], ["Rh", "4i", 0, 0, 0.1672], ["Rh", "4j", 0.5, 0, 0.3324], ["Pt", "2c", 0.5, 0.5, 0]], "relaxed_in": "r²SCAN", "starting_structure": "a calculated one from the Alexandria database"}, "values": {"sites": {"Cr1": {"Vzz_1e21_V_per_m2": -0.52, "asymmetry": 0.56, "isotope": "53Cr", "quadrupole_coupling_size_MHz": 1.88, "highest_NQR_line_MHz": 0.988}, "Cr2": {"Vzz_1e21_V_per_m2": -0.67, "asymmetry": 0.3, "isotope": "53Cr", "quadrupole_coupling_size_MHz": 2.44, "highest_NQR_line_MHz": 1.24}, "Rh1": {"Vzz_1e21_V_per_m2": 2.35, "asymmetry": 0.09}, "Rh2": {"Vzz_1e21_V_per_m2": 2.82, "asymmetry": 0.16}, "Rh3": {"Vzz_1e21_V_per_m2": 2.44, "asymmetry": 0.15}, "Pt": {"Vzz_1e21_V_per_m2": 4.27, "asymmetry": 0.2, "Vzz_axis": "along b"}}}, "ground_state": {"method": "r²SCAN", "program": "dft", "energy_above_hull_meV_per_atom": null, "magnetic_order": "antiferromagnetic"}, "notes_on_the_results": {"notes": ["At Pt, a coarser mesh of k-points changes the gradient by 10%.", "By Löwdin's projections in the DFT code, Pt's d orbitals hold 8.93 electrons, and dxy + dx²−y² − (dxz + dyz)/2 − dz² is −0.03, with z along the axis of Vzz. These counts move charge from anions to cations, so they compare only between sites with like neighbours, and to about 0.03 electron. A positive imbalance makes Vzz more positive, but uneven p orbitals, which aren't counted, often outweigh it.", "The gradient at Pt is what is left of large parts that cancel.", "At Cr1, Cr2, Rh1, Rh2 and Rh3, a coarser mesh of k-points may change the gradient by up to a quarter, or by 0.04 × 10²¹ V/m² where it is small.", "The remaining notes are on the crystal's structure and ground state.", "We don't give the energy above the hull, which is in doubt."]}, "run_times": {"this_property": ["r²SCAN single point with electric field gradients (24 atoms, 576 k-points, spin-polarised): 2.2 min on 16 vCPUs (Intel Xeon).", "r²SCAN single point with electric field gradients on a coarser k-mesh as a check (24 atoms, 270 k-points, spin-polarised): 47 s on 16 vCPUs (Intel Xeon).", "r²SCAN single point (24 atoms, 270 k-points, spin-polarised): 53 s on 16 vCPUs (AMD EPYC).", "Together these used 62 vCPU-minutes."]}}